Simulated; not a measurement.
{"formula": "Ag2ZnSeBr2", "space_group": "Cmc2_1", "property": "spin–orbit splittings at the band edges", "method": {"name": "r²SCAN with spin–orbit coupling", "program": "dft", "known_error": "In our tests on 11 semiconductors with no atom heavier than tellurium, r²SCAN's split-off energies were typically 5% under the measured ones (in Carrier and Wei, arXiv:cond-mat/0403409), while its gaps are usually too narrow, and its spin splittings have had only one test against measurement (Sakano et al., arXiv:1205.3005)."}, "notes": ["The bands, and so the gap, were made self-consistent with spin–orbit coupling, with no atom moved.", "The remaining notes are on the crystal's structure and ground state.", "r²SCAN+rVV10 puts Cu's and Ag's filled d levels too high, so such a compound's gap is typically 1 to 2 eV too narrow, and can close."], "structure": {"cell": {"a": 12.058, "b": 7.569, "c": 6.967}, "sites": [["Ag", "8b", 0.1272, 0.1728, 0], ["Zn", "4a", 0, 0.3469, 0.5268], ["Se", "4a", 0, 0.3775, 0.1869], ["Br", "8b", 0.1636, 0.1651, 0.6187]], "relaxed_in": "r²SCAN+rVV10", "starting_structure": "a calculated one from the Alexandria database"}, "values": {"r²SCAN_gap_without_the_coupling_eV": 1.57, "r²SCAN_gap_with_the_coupling_eV": 1.56, "valence_top_at": "Γ", "conduction_bottom_at": "Γ", "valence_spin_splitting_meV": 0, "valence_spin_splitting_coefficient_α_eV_Å": "under 0.05", "conduction_spin_splitting_meV": 0, "conduction_spin_splitting_coefficient_α_eV_Å": "under 0.05"}, "ground_state": {"method": "r²SCAN+rVV10", "program": "dft", "energy_above_hull_meV_per_atom": 65, "magnetic_order": "none"}, "notes_on_the_results": {"notes": ["Without the coupling, neither edge is a threefold level that lies clear of the other bands, so no split-off energy is given.", "Spins at the valence edge: the band's two branches lie within 1 meV of each other. Near Γ they have no splitting that is linear in k, or one with a coefficient under 0.05 eV Å. The fit gives about 0.021, which is too small to be resolved here.", "Spins at the conduction edge: the band's two branches lie within 1 meV of each other. Near Γ they have no splitting that is linear in k, or one with a coefficient under 0.05 eV Å. The fit gives about 0.023, which is too small to be resolved here."]}, "run_times": {"this_property": ["r²SCAN single point, 2 runs (12 atoms): 17 s (36 k-points) and 33 s (120 k-points) on 4 vCPUs (Intel Xeon).", "r²SCAN single point with band energies (12 atoms, 36 k-points, bands at 55 k-points): 12 s on 16 vCPUs (Intel Xeon).", "r²SCAN single point with band energies (12 atoms, 36 k-points, bands at 15 k-points): 24 s on 4 vCPUs (Intel Xeon).", "r²SCAN+SOC single point with band energies (12 atoms, 36 k-points, with a search for the band edges over many further k-points): 63 s on 16 vCPUs (Intel Xeon).", "Together these used 25 vCPU-minutes."]}}